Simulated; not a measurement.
{"material": "amorphous Sc₀.₉Sr₀.₁O₁.₄₅ on 4H-SiC", "family": "amorphous insulators on GaN and silicon carbide", "design": {"channel": "4H-SiC", "host": "Sc", "guest": "Sr", "share": 0.1, "nitrogen": 0}, "what": "one cell of amorphous Sc₀.₉Sr₀.₁O₁.₄₅", "formula": "Sc38Sr4O61", "method": "Quenched from the melt with the learned potential PET-MAD, which also gave the vibrations, and relaxed with its cell in r²SCAN (our DFT code). The gap with vibrations is from one snapshot, so its difference from the gap at rest is noisy. A gap is at Γ. It passes over one filled level for every 20 anions, and up to as many empty ones that are spread over fewer than ten atoms. The optical permittivity is from r²SCAN in VASP.", "check_against_measurements": {"summary": "Barriers for holes were compared with 18 photoemission values from three groups, mostly of simple oxides on GaN. A change of insulator within one group's values was 0.63 eV off, against 1.03 eV for predicting no change, but among the metal oxides alone it was hardly better than predicting no change. Barriers for electrons failed the same check (1.6 eV off, no better than no change), and oxynitrides, the interface's own dipole and the other properties are unchecked.", "properties": {"barrier for holes": {"bar": "missed, with an error in a change of 0.63 eV, where 0.5 was allowed and predicting no change gives 1.03", "least_change_taken_as_resolved": "0.65 eV"}}, "failed": {"barrier for electrons": "an error in a change of 1.63 eV, against a bar of 0.50 and 1.60 for predicting no change"}}, "known_limit": "Against 12 measured cases on GaN and SiC, ten of this method's conduction edges were within about 0.8 eV, as often high as low. MgO's was about 3 eV too low, and that of an oxide of Al and Ti 1.5 eV too high. So a change in the barrier for electrons between insulators was no better than predicting none.", "caveats": ["By our own rule, a cell is partly crystallised if its cations' strongest Bragg peak is over half a perfect crystal's. Glassy ones have 0.15 to 0.4 of it, and some lie between.", "The hybrid's gaps of these glasses can miss those of real films by about 2 eV either way. Silica's is 9.9 eV against a measured 8.9 (Afanas'ev and Stesmans, 2000), and MgO's barriers on GaN are 2.3 eV for holes and 0.1 for electrons, against a measured 1.2 and 2.8 (Supardan and colleagues, 2019)."], "quench_ps": 13.8, "partly_crystallised": false, "gap_ev": {"r2scan": 4.285, "hse06": 5.368, "dielectric_dependent_pbe0": 6.175, "dielectric_dependent_pbe0_with_vibrations": 5.864}, "cations": {"Sc": {"anions_around": 5.684, "median_bond_angstrom": 2.098}, "Sr": {"anions_around": 6.0, "median_bond_angstrom": 2.567}}, "largest_force_left_ev_angstrom": 0.027, "structure_from_learned_potential": {"lattice_angstrom": [[11.207, 0.0, 0.0], [0.0, 11.207, 0.0], [0.0, 0.0, 11.207]], "sites_fractional": [["O", 0.2281, 0.3355, 0.7245], ["O", 0.3753, 0.8669, 0.052], ["Sr", 0.9353, 0.0269, 0.1351], ["O", 0.4135, 0.053, 0.8775], ["Sc", 0.5844, 0.6798, 0.6203], ["Sc", 0.4314, 0.8999, 0.3872], ["O", 0.5539, 0.009, 0.4713], ["Sc", 0.6277, 0.4261, 0.5472], ["O", 0.6615, 0.2418, 0.4983], ["O", 0.8099, 0.7692, 0.0173], ["Sc", 0.2584, 0.7896, 0.1742], ["O", 0.7954, 0.2151, 0.81], ["Sc", 0.3083, 0.6594, 0.9161], ["O", 0.4916, 0.7065, 0.9017], ["O", 0.5653, 0.5954, 0.4569], ["Sc", 0.2247, 0.4743, 0.184], ["Sc", 0.2479, 0.9631, 0.9613], ["Sc", 0.3977, 0.6333, 0.4255], ["O", 0.5895, 0.176, 0.0251], ["Sc", 0.5964, 0.1885, 0.8414], ["O", 0.1121, 0.1531, 0.2157], ["Sc", 0.2826, 0.1242, 0.2665], ["Sc", 0.5479, 0.5374, 0.8887], ["Sc", 0.1735, 0.2174, 0.0546], ["O", 0.6015, 0.2954, 0.2538], ["O", 0.3286, 0.4938, 0.3378], ["O", 0.0944, 0.446, 0.31], ["O", 0.5934, 0.0867, 0.6937], ["O", 0.7311, 0.5922, 0.8744], ["O", 0.0026, 0.1859, 0.673], ["Sc", 0.9775, 0.2095, 0.8462], ["O", 0.9875, 0.2049, 0.0217], ["O", 0.7585, 0.6725, 0.2315], ["Sc", 0.4758, 0.8784, 0.8414], ["O", 0.2992, 0.1005, 0.618], ["O", 0.782, 0.3944, 0.6513], ["O", 0.1236, 0.8807, 0.06], ["O", 0.7567, 0.8327, 0.4827], ["O", 0.8177, 0.0376, 0.5808], ["O", 0.9449, 0.8733, 0.2945], ["Sc", 0.1311, 0.1457, 0.5611], ["Sc", 0.6301, 0.3489, 0.0732], ["Sc", 0.1101, 0.4618, 0.7637], ["Sc", 0.5963, 0.108, 0.3224], ["O", 0.372, 0.5039, 0.8552], ["O", 0.4249, 0.7828, 0.5324], ["O", 0.6145, 0.3648, 0.8857], ["Sc", 0.3074, 0.1727, 0.7775], ["O", 0.7457, 0.4614, 0.4089], ["Sc", 0.1012, 0.8872, 0.386], ["Sc", 0.7329, 0.78, 0.863], ["O", 0.2998, 0.5575, 0.5704], ["O", 0.6104, 0.8276, 0.7204], ["O", 0.5477, 0.5233, 0.6913], ["O", 0.167, 0.1259, 0.8898], ["O", 0.9162, 0.6351, 0.4267], ["O", 0.8789, 0.7952, 0.765], ["O", 0.4102, 0.7508, 0.2873], ["Sc", 0.4352, 0.3419, 0.329], ["Sc", 0.1876, 0.4524, 0.4678], ["O", 0.8998, 0.3114, 0.2255], ["O", 0.143, 0.3911, 0.0479], ["O", 0.4246, 0.1687, 0.3744], ["Sc", 0.6633, 0.9566, 0.6018], ["O", 0.7782, 0.0972, 0.3079], ["O", 0.311, 0.0914, 0.0936], ["Sc", 0.7709, 0.2964, 0.3446], ["O", 0.2903, 0.8343, 0.831], ["Sc", 0.485, 0.1744, 0.5656], ["Sc", 0.9627, 0.3881, 0.0751], ["O", 0.3119, 0.3064, 0.2004], ["Sc", 0.7338, 0.6493, 0.4001], ["O", 0.9698, 0.3934, 0.8547], ["O", 0.0499, 0.8296, 0.5444], ["O", 0.2615, 0.6315, 0.0874], ["Sr", 0.5589, 0.7608, 0.1222], ["Sc", 0.7756, 0.595, 0.0676], ["O", 0.9109, 0.2962, 0.4681], ["O", 0.1532, 0.6232, 0.8198], ["Sc", 0.489, 0.0315, 0.0547], ["O", 0.2675, 0.95, 0.3331], ["Sc", 0.823, 0.2115, 0.619], ["O", 0.056, 0.4942, 0.5955], ["O", 0.0362, 0.061, 0.4311], ["O", 0.4583, 0.2634, 0.7345], ["O", 0.1366, 0.7298, 0.2968], ["O", 0.7922, 0.4094, 0.0279], ["Sc", 0.7845, 0.4121, 0.8349], ["Sc", 0.0376, 0.269, 0.3336], ["Sc", 0.3846, 0.4301, 0.6879], ["Sc", 0.9628, 0.6847, 0.2616], ["O", 0.6047, 0.9168, 0.9586], ["Sc", 0.8628, 0.9858, 0.4179], ["Sr", 0.0115, 0.7323, 0.9425], ["O", 0.5254, 0.9777, 0.2295], ["O", 0.7584, 0.6245, 0.594], ["O", 0.5882, 0.528, 0.0723], ["Sr", 0.2204, 0.7501, 0.6468], ["Sc", 0.8914, 0.4764, 0.5264], ["O", 0.9558, 0.5785, 0.1074], ["Sc", 0.8895, 0.7588, 0.5921], ["O", 0.4572, 0.3605, 0.5172], ["O", 0.1824, 0.2738, 0.451]]}, "structure_after_r2scan": {"lattice_angstrom": [[11.254, -0.148, 0.058], [-0.148, 11.043, 0.011], [0.058, 0.011, 11.316]], "sites_fractional": [["O", 0.2273, 0.3314, 0.719], ["O", 0.3749, 0.8665, 0.0518], ["Sr", 0.925, 0.0044, 0.1252], ["O", 0.4147, 0.0561, 0.8791], ["Sc", 0.5943, 0.6794, 0.6209], ["Sc", 0.4275, 0.9036, 0.3849], ["O", 0.5531, 0.0114, 0.468], ["Sc", 0.6313, 0.4245, 0.5498], ["O", 0.6618, 0.2421, 0.5008], ["O", 0.8164, 0.7813, 0.0193], ["Sc", 0.2578, 0.7884, 0.1755], ["O", 0.7897, 0.2126, 0.8081], ["Sc", 0.3098, 0.6557, 0.9164], ["O", 0.4917, 0.7076, 0.9022], ["O", 0.5702, 0.5979, 0.4597], ["Sc", 0.2297, 0.4698, 0.1867], ["Sc", 0.2489, 0.9595, 0.9596], ["Sc", 0.4037, 0.6351, 0.4299], ["O", 0.5863, 0.177, 0.0243], ["Sc", 0.5884, 0.185, 0.8409], ["O", 0.1095, 0.1486, 0.2165], ["Sc", 0.2808, 0.1272, 0.2639], ["Sc", 0.5485, 0.5377, 0.8878], ["Sc", 0.1634, 0.2073, 0.053], ["O", 0.6037, 0.2982, 0.2548], ["O", 0.3312, 0.4952, 0.3406], ["O", 0.0977, 0.4471, 0.3119], ["O", 0.5821, 0.0791, 0.6944], ["O", 0.7345, 0.5976, 0.877], ["O", 0.0006, 0.1918, 0.675], ["Sc", 0.9667, 0.2037, 0.8468], ["O", 0.98, 0.1942, 0.0209], ["O", 0.7621, 0.6714, 0.2304], ["Sc", 0.4805, 0.8819, 0.838], ["O", 0.2961, 0.0984, 0.6182], ["O", 0.7842, 0.3967, 0.6536], ["O", 0.1246, 0.873, 0.0588], ["O", 0.7547, 0.8329, 0.4824], ["O", 0.8151, 0.0379, 0.5799], ["O", 0.9431, 0.8735, 0.2974], ["Sc", 0.1301, 0.1491, 0.5645], ["Sc", 0.6274, 0.3491, 0.0727], ["Sc", 0.1087, 0.4563, 0.7586], ["Sc", 0.5956, 0.1111, 0.3209], ["O", 0.3736, 0.5003, 0.8545], ["O", 0.4272, 0.7879, 0.5317], ["O", 0.6141, 0.3648, 0.885], ["Sc", 0.305, 0.171, 0.7769], ["O", 0.7471, 0.4638, 0.4125], ["Sc", 0.0992, 0.8898, 0.3865], ["Sc", 0.7372, 0.7879, 0.8661], ["O", 0.3031, 0.5576, 0.5717], ["O", 0.6174, 0.8268, 0.7222], ["O", 0.5513, 0.5235, 0.6935], ["O", 0.1652, 0.1184, 0.8886], ["O", 0.9178, 0.6397, 0.4257], ["O", 0.8834, 0.8015, 0.7669], ["O", 0.4088, 0.7512, 0.2886], ["Sc", 0.4384, 0.3443, 0.332], ["Sc", 0.188, 0.4543, 0.4659], ["O", 0.9031, 0.3164, 0.2274], ["O", 0.1412, 0.3836, 0.0554], ["O", 0.423, 0.168, 0.3756], ["Sc", 0.6579, 0.9573, 0.5971], ["O", 0.7764, 0.099, 0.3085], ["O", 0.3068, 0.0908, 0.0921], ["Sc", 0.7725, 0.2999, 0.3443], ["O", 0.2951, 0.8325, 0.831], ["Sc", 0.4805, 0.172, 0.5646], ["Sc", 0.9606, 0.3862, 0.0735], ["O", 0.3189, 0.3072, 0.2041], ["Sc", 0.7376, 0.6538, 0.3992], ["O", 0.969, 0.39, 0.8582], ["O", 0.0541, 0.8316, 0.5464], ["O", 0.2675, 0.628, 0.0895], ["Sr", 0.5536, 0.7579, 0.1217], ["Sc", 0.777, 0.598, 0.0668], ["O", 0.9099, 0.298, 0.4674], ["O", 0.1555, 0.6181, 0.8189], ["Sc", 0.4844, 0.0311, 0.0562], ["O", 0.265, 0.9504, 0.3308], ["Sc", 0.8242, 0.2143, 0.618], ["O", 0.0574, 0.4955, 0.5941], ["O", 0.034, 0.0649, 0.4347], ["O", 0.4575, 0.2634, 0.7324], ["O", 0.1336, 0.7317, 0.296], ["O", 0.7905, 0.4088, 0.0276], ["Sc", 0.7838, 0.4119, 0.8358], ["Sc", 0.0366, 0.2654, 0.3341], ["Sc", 0.3854, 0.4305, 0.6857], ["Sc", 0.9642, 0.6829, 0.2597], ["O", 0.6051, 0.9207, 0.9568], ["Sc", 0.8615, 0.99, 0.4159], ["Sr", 0.0133, 0.7269, 0.9371], ["O", 0.523, 0.9795, 0.2285], ["O", 0.765, 0.6255, 0.5953], ["O", 0.589, 0.5305, 0.0704], ["Sr", 0.2235, 0.7508, 0.6474], ["Sc", 0.8933, 0.4817, 0.5263], ["O", 0.9554, 0.5791, 0.1032], ["Sc", 0.8903, 0.7679, 0.5947], ["O", 0.4589, 0.3607, 0.5183], ["O", 0.1821, 0.274, 0.4492]]}, "run_times": ["r²SCAN and HSE06 on the channel's crystal in our DFT code (8 atoms): 8 s on 16 vCPUs (Intel Xeon).", "melt, quench and vibrations of the glass with PET-MAD, 6 runs (103 atoms): 1,212 to 1,484 s each on 4 vCPUs (Intel Xeon).", "r²SCAN relaxation of the glass in our DFT code, 6 runs (103 atoms): 167 to 566 s each on 16 vCPUs (AMD EPYC, Intel Xeon).", "levels of the glass in our DFT code, once with HSE06 and twice with dielectric-dependent PBE0, 6 runs (103 atoms): 235 to 528 s each on 16 vCPUs (AMD EPYC, Intel Xeon).", "melt and quench of the insulator on the channel with PET-MAD, 10 runs (278 atoms): 946 to 2,512 s each on 16 vCPUs (AMD EPYC, Intel Xeon).", "r²SCAN relaxation of the stack in our DFT code, 10 runs (374 atoms): 227 to 465 s each on 16 vCPUs (AMD EPYC, Intel Xeon)."]}